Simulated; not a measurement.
{"formula": "TlInVBr6", "space_group": "P-31c", "property": "relaxed structure and formation energy", "method": {"name": "r²SCAN+U+rVV10 (U = 1 eV on V)", "program": "our DFT code", "known_error": "On oxides and halides with a U in our tests, it missed measured formation enthalpies by 0.03 eV per atom and volumes by 2% on average. Its competing phases and elements may have used any of our builds. Put on one zero, their energies agreed within 0.13 meV per atom in nine of ten, but about one magnetic run in fifty ended in another state."}, "notes": ["A learned potential took the relaxation's first steps, and DFT finished it. No distortion of lower symmetry was looked for, except any that an order of spins or orbitals brings, so the crystal may be unstable against one.", "The values with spin–orbit coupling rest on a further run, with no atom moved and the spins started along c. All the others leave it out. In our tests on six compounds, our DFT code and VASP differed by 0.01 eV per atom on average in the coupling's effect on the formation energy.", "The hull is built from a list of measured and predicted phases of these elements, in the same method. Most of those were relaxed by a learned potential and then loosely by DFT, which in a few left the potential's cell as it was.", "The energies of the metals with a U, and of O₂, F₂ and Cl₂, each have a shift that is fitted to measured formation enthalpies.", "The formation energy is relative to hcp Tl, fcc In, V's fitted energy and solid Br₂.", "Our list of phases has no other structure of this formula, so none was compared.", "Its gap is called direct or indirect in the zone of the magnetic cell, which is twice as large as the crystal's primitive cell and folds its bands.", "In our tests on five chlorides and bromides, the gap in r²SCAN with a U was up to 1.5 eV too narrow.", "r²SCAN+U+rVV10 can choose the wrong magnetic order, or give one to a crystal that really has none."], "values": {"formation_energy_eV_per_atom": -1.043, "energy_above_hull_meV_per_atom": 28, "band_gap_eV": 1.88, "gap_is_direct": false, "least_direct_gap_eV": 1.93, "density_g_per_cm3": 4.83, "volume_Å3_per_atom": 32.45, "magnetic_order": "antiferromagnetic", "kind_of_order_is_decided_in_this_method": true, "net_moment_μB_per_formula_unit": 0.0, "formation_energy_with_spin_orbit_eV_per_atom": -1.02, "band_gap_with_spin_orbit_eV": 1.86, "dimensions_of_bonding": 3, "is_polar": false, "nearest_neighbours_Å": {"V–Br": 2.64, "In–Br": 2.69, "Tl–Br": 3.25}, "neighbours": {"Tl": "6 Br at 3.25 Å [TlBr₆ octahedron, angles 85 to 95°]", "In": "6 Br at 2.69 Å [InBr₆ octahedron, angles 83 to 96°]", "V": "6 Br at 2.64 Å [VBr₆ octahedron, angles 85 to 96°]", "Br": "1 V at 2.64 Å, 1 In at 2.69 Å (V–Br–In 96°) and 1 Tl at 3.25 Å"}, "shortest_distances_of_other_pairs_Å": {"In–V": 3.97}, "lowest_mixture_of_other_formulas": [{"formula": "Tl3InBr6", "space_group": "P4_2/m", "share_of_atoms": 0.37, "formation_energy_eV_per_atom": -0.996, "structure_is_by_analogy": true}, {"formula": "VBr2", "space_group": "P-3m1", "share_of_atoms": 0.333, "formation_energy_eV_per_atom": -1.209, "structure_is_from": "the Materials Project"}, {"formula": "InBr3", "space_group": "C2/m", "share_of_atoms": 0.296, "formation_energy_eV_per_atom": -1.007, "structure_is_from": "the Materials Project"}], "energy_above_that_mixture_meV_per_atom": 28}, "structure": {"cell": {"a": 6.884, "c": 14.232}, "sites": [["Tl", "2b", 0, 0, 0], ["In", "2c", "1/3", "2/3", 0.25], ["V", "2d", "2/3", "1/3", 0.25], ["Br", "12i", 0.0056, 0.3713, 0.6423]], "relaxed_in": "r²SCAN+U+rVV10 (U = 1 eV on V)", "before_relaxation": {"source": "a calculated one from the Alexandria database", "space_group": "P-31c", "cell": {"a": 7.002, "c": 14.619}, "sites": [["Tl", "2b", 0, 0, 0], ["In", "2c", "1/3", "2/3", 0.25], ["V", "2d", "2/3", "1/3", 0.25], ["Br", "12i", 0.0148, 0.3777, 0.646]]}}, "notes_on_the_results": {"notes": ["Through its 6 Br, Tl shares corners with 6 In and 6 V. Through its 6 Br, In shares edges with 3 V, and corners with 6 Tl. Through its 6 Br, V shares edges with 3 In, and corners with 6 Tl.", "Occupations of the d shells' natural orbitals, out of 1 for each spin, with U = 1 eV on V: V, majority 0.98 × 3, 0.17 × 2 and minority 0.13 × 2, 0.03 × 3."]}, "run_times": {"relaxation_and_ground_state": ["The learned potential PET-OMat, first guess at the structure, which DFT may not use (18 atoms): 9 s on 4 vCPUs (Intel Xeon).", "Our DFT code, r²SCAN+U+rVV10 single point, 6 runs (spin-polarised): from 9 s (18 atoms, 32 k-points, light settings) to 22 s (36 atoms, 16 k-points, light settings) on 16 vCPUs (Intel Xeon), summing to 87 s.", "Our DFT code, r²SCAN+U+rVV10 single point, 3 runs (18 atoms, spin-polarised, light settings): from 18 s to 27 s (both of those: 12 k-points) on 4 vCPUs (Intel Xeon), summing to 67 s.", "Our DFT code, r²SCAN+U+rVV10 relaxation, 4 runs (spin-polarised): from 22 s (18 atoms, 75 k-points, 2 steps) to 86 s (36 atoms, 54 k-points, 2 steps) on 16 vCPUs (Intel Xeon), summing to 2.6 min.", "Our DFT code, r²SCAN+U+rVV10 single point (18 atoms, 12 k-points, light settings): 35 s on 4 vCPUs (Intel Xeon).", "Our DFT code, r²SCAN+U+rVV10 single point with band energies, 4 runs (36 atoms, spin-polarised): from 76 s (54 k-points, bands at 25 k-points) to 4.7 min (54 k-points, bands at 63 k-points) on 16 vCPUs (Intel Xeon), summing to 10 min.", "Our DFT code, r²SCAN+U+rVV10+SOC single point with band energies (36 atoms, 6 k-points, bands at 13 k-points): 1.9 min on 16 vCPUs (Intel Xeon).", "Together these used 4.4 vCPU-hours."]}}